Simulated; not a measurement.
{"formula": "Y5PdAl4", "space_group": "P4/mmm", "property": "surface energy and work function", "of": {"face": "(1 0 5)", "termination": "Y5PdAl4, with Y5PdAl4 at 2.54 Å beneath it as cut"}, "method": {"name": "r²SCAN on a slab", "program": "dft", "known_error": "In our r²SCAN tests, work functions were 0.2 eV too low on average and up to 0.7 (37 faces of 16 crystals), and five elements' mean surface energies within 21% of measurement; compounds' are untested."}, "notes": ["The surface stress is rough: in our test on one face of a metal, it went from 0.8 to 1.9 N/m with the mesh and the thickness.", "The cut breaks 17.6 Y–Al (3.11 to 3.13 Å), 11.0 Y–Y (3.38 to 3.66 Å), 4.4 Y–Pd (3.04 Å) and 1.1 Pd–Pd (3.58 Å) bonds per nm², for the two new faces together.", "The slab is bare and stoichiometric. A learned potential (PET-OMat) chose its cut and starting positions, from which r²SCAN relaxed it, with its middle held. A reconstruction may have been missed, and no other thickness was tried."], "values": {"surface_energy_J_per_m2": 1.07, "work_function_eV": 3.37, "tensile_surface_stress_averaged_over_directions_N_per_m": 1.5, "outer_atoms_move_out_from_slab_middle_A": {"Y": {"least": -0.03, "greatest": 0.44}, "Al": -0.06, "Pd": -0.34}}, "structure": {"cell": {"a": 3.578, "c": 17.968}, "sites": [["Y", "1a", 0, 0, 0], ["Y", "2g", 0, 0, 0.2025], ["Y", "2g", 0, 0, 0.4059], ["Pd", "1d", 0.5, 0.5, 0.5], ["Al", "2h", 0.5, 0.5, 0.101], ["Al", "2h", 0.5, 0.5, 0.3035]], "relaxed_in": "r²SCAN", "starting_structure": "a calculated one from the Alexandria database", "slab": {"atoms": 100, "thickness_A": 12.7, "surface_cell": {"a": 7.16, "b": 25.36, "gamma": 90.0}}}, "ground_state": {"method": "r²SCAN", "program": "dft", "energy_above_hull_meV_per_atom": 41, "magnetic_order": "none"}, "notes_on_the_results": {"notes": ["Relaxing doubles the face's cell."]}, "run_times": {"this_property": ["The learned potential PET-OMat, first guess at the structure, which DFT may not use (10 atoms): 7 s on 4 vCPUs (AMD EPYC).", "The learned potential PET-OMat, screening and relaxations of candidate slabs, 3 runs (at most 112 atoms): from 22 s (1 face) to 2.4 min (15 faces) on 16 vCPUs, summing to 3.4 min.", "r²SCAN relaxation in a fixed cell, 5 runs (cell with vacuum): from 8 s (10 atoms, 121 k-points, 3 steps) to 1.9 min (100 atoms, 12 k-points, 5 steps) on 16 vCPUs, summing to 3.9 min.", "r²SCAN single point, 7 runs: from 8 s (10 atoms, 1,024 k-points) to 4.1 min (20 atoms, 624 k-points) on 16 vCPUs, summing to 9.0 min.", "r²SCAN single point, 2 runs (10 atoms, 256 k-points, cell with vacuum): 66 to 87 s each on 4 vCPUs (Intel Xeon).", "Together these used 4.5 vCPU-hours.", "These runs were for 5 cuts of its faces together."]}}